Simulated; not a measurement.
{"formula": "FrTiCl3", "space_group": "C2/m", "property": "band gap", "method": {"name": "HSE06, without phonons or spin–orbit coupling, but for the values that name the coupling", "program": "dft", "known_error": "In our tests on 44 magnetic insulators of 3d metals, HSE06 missed the measured gap, mostly an edge of absorption, by 0.7 eV on average, and was usually too wide."}, "notes": ["Whether the gap is direct is judged in the zone of the magnetic cell, which is twice as large as the crystal's primitive cell and folds its bands.", "HSE06 can hold up moments and open a false gap in a compound that is really a metal, as many with one d electron or a mixed valence are.", "That is with the moments along c, and is only an estimate, since a magnet's band edges may be other states in the two methods.", "The remaining notes are on the crystal's structure and ground state.", "The crystal's structure is within 0.1 Å of space group P6_3/mmc.", "Nearly all the compounds of Fr from which the hull is built are copies of like elements' compounds, so a missing competing phase is likelier than usual.", "r²SCAN+U+rVV10 can choose the wrong magnetic order, or give one to a crystal that really has none.", "With a U, an order of the d orbitals can distort a crystal far more than it really does."], "caution": "The crystal's structure or ground state is in some doubt; see the notes after the results.", "structure": {"cell": {"a": 12.695, "b": 7.288, "c": 6.235, "beta": 90.19}, "sites": [["Fr", "4i", 0.3331, 0, 0.2484], ["Ti", "2a", 0, 0, 0], ["Ti", "2c", 0, 0, 0.5], ["Cl", "4i", 0.1597, 0, 0.7511], ["Cl", "8j", 0.0793, 0.2405, 0.2541]], "relaxed_in": "r²SCAN+U+rVV10 (U = 1.4 eV on Ti)", "starting_structure": "a guess, made by putting other elements into another crystal's structure, with its cell estimated from like compounds, by learned potentials and a fit to DFT's volumes"}, "values": {"band_gap_eV": 2.32, "gap_type": "indirect, but nearly direct", "least_direct_gap_eV": 2.35, "band_gap_with_spin_orbit_eV": 2.32, "sizes_of_the_largest_moments_within_atomic_spheres_μB": {"Ti": 1.6}}, "ground_state": {"method": "r²SCAN+U+rVV10", "program": "dft", "energy_above_hull_meV_per_atom": 0, "band_gap_eV": 1.85, "band_gap_with_spin_orbit_eV": 1.85, "magnetic_order": "antiferromagnetic", "kind_of_order_is_decided_in_this_method": false}, "notes_on_the_results": {"notes": ["Spin–orbit coupling doesn't change the gap in r²SCAN+U+rVV10 on this structure, and so is taken not to change HSE06's.", "The remaining notes are on the crystal's structure and ground state.", "The crystal's relaxation began in space group P6_3/mmc with 10 atoms in the primitive cell, and didn't keep that symmetry.", "The magnetic order is undecided, since the lowest states are too close to rank with confidence.", "The gap depends on the order: in r²SCAN+U+rVV10 and on the same k-points, another state, with a net moment of 2.0 μB per formula unit, has a gap that is 0.08 eV narrower."]}, "run_times": {"this_property": ["HSE06 single point with band energies, 2 runs (20 atoms, 8 k-points, bands at 5 k-points, spin-polarised): 57 to 71 s each on 32 vCPUs (Intel Xeon).", "PBEsol+U single point, 2 runs (20 atoms, 4 k-points, spin-polarised): 23 to 39 s each on 4 vCPUs (Intel Xeon).", "PBEsol+U search for the lowest filling of the orbitals (20 atoms, 4 k-points, spin-polarised, light settings): 1.7 min on 4 vCPUs (Intel Xeon).", "Together these used 79 vCPU-minutes."]}}